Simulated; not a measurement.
{"formula": "SrMn6O11", "space_group": "Cmc2_1", "property": "effective masses", "method": {"name": "r²SCAN+U without spin–orbit coupling or phonons, as the bare bands' conductivity masses, averaged over each edge's carriers at 300 K", "program": "The DFT code and BoltzTraP2 26.3.1"}, "notes": ["A carrier's mass is the harmonic mean over directions.", "The distance to the next band is the least at one k-point, among the states within 0.1 eV of the edge.", "The moments are held in their order, which a real crystal may have lost at 300 K. Another order, even of nearly the same energy, can halve or double a heavy mass.", "Values are capped at 50 mₑ. A heavier mass is only rough, and the interpolation's noise can make it far too light.", "These masses can depend strongly on the U, and with the same U two codes differed by a quarter in one of our tests. Real carriers in such a crystal may hop as small polarons, which are left out.", "Coordinates of k are in the reciprocal axes of the conventional cell.", "The remaining notes are on the crystal's structure and ground state.", "In our tests on oxides, the gap in r²SCAN with a U missed measured ones by 0.5 eV on average, and was about as often too wide as too narrow.", "r²SCAN+U can choose the wrong magnetic order, or give one to a crystal that really has none.", "With a U, an order of the d orbitals can distort a crystal far more than it really does."], "caution": "Some of these results are doubtful; see the notes after them.", "structure": {"cell": {"a": 5.659, "b": 10.422, "c": 12.959}, "sites": [["Sr", "4a", 0, 0.1594, 0], ["Mn", "4a", 0, 0.0061, 0.2487], ["Mn", "4a", 0, 0.1677, 0.4934], ["Mn", "4a", 0, 0.4892, 0.5986], ["Mn", "4a", 0, 0.4976, 0.3934], ["Mn", "8b", 0.2489, 0.2431, 0.7481], ["O", "4a", 0, 0.1757, 0.6662], ["O", "4a", 0, 0.1875, 0.3312], ["O", "4a", 0, 0.3086, 0.8312], ["O", "4a", 0, 0.3261, 0.1642], ["O", "4a", 0, 0.3477, 0.5073], ["O", "8b", 0.2224, 0.4448, 0.9995], ["O", "8b", 0.239, 0.0864, 0.8251], ["O", "8b", 0.2402, 0.0961, 0.1724]], "relaxed_in": "r²SCAN+U (U = 1.7 eV on Mn)", "starting_structure": "a guess, made by putting other elements into another crystal's structure, and relaxing or resizing it with learned potentials"}, "values": {"electron_mass_mₑ": 3.8, "electron_masses_by_direction_mₑ": {"along a": 1.9, "along b": 4.3, "along c": 42}, "electron_density_of_states_mass_mₑ": 5.8, "effective_density_of_conduction_states_at_300_K_per_cm3": 3.5e+20, "conduction_bottom_at": "near k = (0.27, 0.04, 0.42)", "distance_to_the_next_conduction_band_of_its_spin_eV": 0.18, "hole_mass_mₑ": 4.6, "hole_masses_by_direction_mₑ": {"along b": 2.8, "along a": 3.6, "along c": "over 50"}, "hole_density_of_states_mass_mₑ": 4.5, "effective_density_of_valence_states_at_300_K_per_cm3": 2.4e+20, "valence_top_at": "Γ", "distance_to_the_next_valence_band_of_its_spin_eV": 0.15}, "ground_state": {"method": "r²SCAN+U", "program": "dft", "energy_above_hull_meV_per_atom": 21, "magnetic_order": "antiferromagnetic", "kind_of_order_is_decided_in_this_method": false}, "notes_on_the_results": {"notes": ["Holes, whose edge lies at Γ: 2.75 mₑ along b, 3.63 along a and 81 along c, with a harmonic mean of 4.61. Their density-of-states mass, with all bands and valleys, is 4.48 mₑ. At the edge's own wavevector, the next band of its spin lies 0.30 eV lower. Among the states within 0.1 eV of the edge, that vertical distance falls to about 0.15 eV.", "HSE06 puts the conduction bottom near k = (0.18, 1, 0), so the electrons' masses may differ from these.", "HSE06 puts the valence top at zone-boundary point k = (0, 0, 0.5), so the holes' masses may differ from these.", "The gap of these bands, 0.56 eV, is well under HSE06's, 1.62, but HSE06 can overstate the gaps of such compounds, so either may be the nearer.", "The real crystal may be a metal, without these band edges.", "The remaining notes are on the crystal's structure and ground state.", "The crystal's relaxation began in space group Cmcm with 36 atoms in the primitive cell, and didn't keep that symmetry.", "The magnetic order is undecided, since the runs disagree on how the lowest states rank.", "Against the structure on which the magnetic orders were first compared, the lowest one's relaxation shifts atoms by up to 0.12 Å."], "on_the_method": {"known_error": "We have no test on magnets or on bands as narrow as its electrons' and holes', whose masses depend strongly on the functional and the U, and whose real carriers often hop as small polarons."}}, "run_times": {"this_property": ["r²SCAN+U single point with band energies, 6 runs (36 atoms, 147 k-points, spin-polarised): from 70 s (bands at 1 k-point) to 5.9 min (bands at 320 k-points) on 16 vCPUs (AMD EPYC), summing to 21 min.", "BoltzTraP2, band interpolation and Boltzmann transport (36 atoms, 14 bands, 458 irreducible k-points): 8 s on 4 vCPUs (AMD EPYC).", "Together these used 5.7 vCPU-hours."]}}